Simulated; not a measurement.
{"formula": "BaLa2Sb2", "space_group": "P4/mbm", "property": "magnetic ground state among collinear orders", "method": {"name": "r²SCAN+rVV10", "program": "dft", "known_error": "On metals with no moment on V to Ni or in an f shell in our tests, it told rightly whether a magnet has a net moment or is an antiferromagnet in 4 of 7, gave moments to 7 of 18 that have no magnetic order, and made weak magnets' moments several times too large. Its competing phases and elements may have used any of our builds. Put on one zero, their energies agreed within 0.13 meV per atom in nine of ten, but about one magnetic run in fifty ended in another state."}, "notes": ["The moments are spins alone, and a site's is that within a sphere whose radius is about 0.4 of its atom's shortest bond.", "The values with spin–orbit coupling rest on a further run, with no atom moved and the spins started along c. All the others leave it out.", "r²SCAN+rVV10 can give a metal moments that are too large, or that the real one lacks, and can choose the wrong order."], "caution": "Some of these results are doubtful; see the notes after them.", "structure": {"cell": {"a": 8.995, "c": 4.309}, "sites": [["Ba", "2a", 0, 0, 0], ["La", "4h", 0.1465, 0.6465, 0.5], ["Sb", "4g", 0.3505, 0.8505, 0]], "relaxed_in": "r²SCAN+rVV10", "starting_structure": "a calculated one from the Alexandria database"}, "values": {"magnetic_order": "antiferromagnetic", "kind_of_order_is_decided_in_this_method": true, "net_moment_μB_per_formula_unit": 0.0, "site_moments_μB": {"La": [0.16, -0.16]}, "with_spin_orbit": {"sizes_of_spin_moments_μB": {"La": 0.15}}, "without_it_on_the_same_k_points": {"sizes_of_spin_moments_μB": {"La": 0.15}}, "list_of_orders": [{"order": "the ground state's order (spins opposed in all of the La–La pairs at 4.31 Å and none at 4.87 Å)", "energy_meV_per_magnetic_atom": -21}, {"order": "spins opposed in none of the La–La pairs at 4.31 Å and half at 4.87 Å (0.2 μB on only half of the La)", "energy_meV_per_magnetic_atom": -2.5}, {"order": "parallel spins", "energy_meV_per_magnetic_atom": 0}, {"order": "no moments", "energy_meV_per_magnetic_atom": 7.3}]}, "ground_state": {"method": "r²SCAN+rVV10", "program": "dft", "energy_above_hull_meV_per_atom": 110}, "notes_on_the_results": {"notes": ["By their coarse meshes of k-points, the list's energies can be several meV off.", "Spins are parallel out to 3.73 Å, and opposed in all of the La–La pairs at 4.31 Å and in none at 4.87 Å. The spins form alternating (001) layers, 4.3 Å apart.", "This is the lowest state found from 12 collinear starts. The list's distances and energies, per La, are from rougher runs with fewer k-points, on the structure relaxed from parallel spins. With the full k-points, and relaxed only where that promised a gain, this state lies 19.7 meV per La below parallel spins. Relaxing this order promised next to no gain, so its structure is the one to which the parallel start relaxed."]}}